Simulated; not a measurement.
{"formula": "Ba2Rh2SnSi", "space_group": "P4mm", "property": "magnetic moments under pressure", "method": {"name": "r²SCAN+rVV10, from cells of slightly less and more volume with the shape and atoms relaxed, at 0 K", "program": "dft", "known_error": "In our tests of r²SCAN on three strongly magnetic metals, the net moment's fall with pressure was within 12% of the measured one in two of them, but three times too small in YFe₂, and in 29 crystals whose d ln m/d ln V was 1 or more, another meta-GGA found no magnetic order in half, and typically differed by a factor of two in the rest."}, "notes": ["Its molecules, chains or layers are only weakly bound to one another, so the modulus, and any slope per GPa, is rough.", "The values leave out spin–orbit coupling.", "The remaining notes are on the crystal's structure and ground state.", "r²SCAN+rVV10 can give a metal moments that are too large, or that the real one lacks, and can choose the wrong order."], "caution": "The crystal's structure or ground state is in some doubt; see the notes after the results.", "values": {"log_moment_slope_with_log_volume": -1.22, "hydrostatic_bulk_modulus_GPa": 24.4}, "structure": {"cell": {"a": 4.241, "c": 9.832}, "sites": [["Ba", "1a", 0, 0, 0], ["Ba", "1b", 0.5, 0.5, 0.4], ["Rh", "2c", 0.5, 0, 0.7249], ["Sn", "1a", 0, 0, 0.5678], ["Si", "1b", 0.5, 0.5, 0.8297]], "relaxed_in": "r²SCAN+rVV10", "starting_structure": "a calculated one from the Open Quantum Materials Database"}, "ground_state": {"method": "r²SCAN+rVV10", "program": "dft", "energy_above_hull_meV_per_atom": 78, "magnetic_order": "ferromagnetic", "kind_of_order_is_decided_in_this_method": false}, "notes_on_the_results": {"notes": ["With 2% less and more volume (steps of 0.02 in ln V), and the shape and atoms relaxed, in the same magnetic order, the pressure changes by +0.51 and −0.47 GPa, which is a bulk modulus of 24.4 GPa. Each 1% of volume changes a by 0.10% and c by 0.81%.", "The integral of the spin density's size, which is 0.13 μB per atom, changes by +2.03% when squeezed and by −2.83% when stretched, so d ln m/d ln V is −1.22. The net moment changes by +0.014 and −0.022 μB per formula unit.", "The remaining notes are on the crystal's structure and ground state.", "The magnetic order is undecided, since a rougher run with opposed spins, which are slight within the atomic spheres, ended near or below parallel spins and wasn't followed up."]}, "run_times": {"this_property": ["r²SCAN+rVV10 relaxation in a fixed cell, 5 runs (6 atoms, 486 k-points, spin-polarised): from 16 s (1 step) to 72 s (4 steps) on 16 vCPUs (Intel Xeon), summing to 3.0 min."]}}